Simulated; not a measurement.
{"formula": "BaTe", "space_group": "Fm-3m", "property": "relaxed structure and ground state", "method": {"name": "PBE+D3", "program": "dft", "in_general": "The crystal is relaxed with density functional theory in a plane-wave PAW code, using PBE+D3, with spin. That is PBE, a GGA functional, with the D3(BJ) correction for dispersion forces. DFT starts from a learned potential's guess (PET-MAD or PET-OMat) where that lies near the starting structure, and from the starting structure too where the guess goes far. A few collinear magnetic orders are tried wherever a moment survives, and the relaxation keeps the starting symmetry unless such an order lowers it. All this is at 0 K, for perfectly ordered crystals, without zero-point energy, spin–orbit coupling or a Hubbard U.", "caveats": ["Spin–orbit coupling, which is left out, may narrow this gap. In our tests on 257 tellurides, pooled over methods from PBE and r²SCAN to hybrids and G₀W₀, it took 0.2 eV off the gap in the median, and up to 0.6."]}, "structure": {"cell": {"a": 6.968}, "sites": [["Ba", "4a", 0, 0, 0], ["Te", "4b", 0.5, 0.5, 0.5]], "relaxed_in": "PBE+D3", "starting_structure": "a measured one from the Crystallography Open Database", "before_relaxation": {"space_group": "Fm-3m", "cell": {"a": 6.986}, "sites": [["Ba", "4a", 0, 0, 0], ["Te", "4b", 0.5, 0.5, 0.5]]}}, "values": {"volume_Å3_per_atom": 42.29, "density_g_per_cm3": 5.2, "formation_energy_eV_per_atom": -1.809, "band_gap_eV": 1.57, "least_direct_gap_eV": 1.92, "magnetic_order": "none"}, "measured": ["Measured at an unlisted temperature: a = 6.986 Å (Wyckoff, Crystal Structures, volume 1, 1963; COD 9008602). The relaxed volume is 0.8% smaller."], "notes_on_the_results": {"notes": ["Relaxed BaTe: space group Fm-3m, 2 atoms in the primitive cell, 42.29 Å³ per atom, 5.20 g/cm³", "Neighbours: Ba has 6 Te at 3.48 Å [BaTe₆ octahedron]. Te has 6 Ba at 3.48 Å.", "Formation energy: −1.809 eV per atom, from bcc Ba (space group Im-3m) and trigonal Te (space group P3_121).", "Magnetism: no moments survive from a start with parallel spins.", "Band gap (PBE+D3): 1.57 eV, indirect, from Γ to X. The least direct gap is 1.92 eV, at X. Spin–orbit coupling, which is left out, may narrow this gap. In our tests on 257 tellurides, pooled over methods from PBE and r²SCAN to hybrids and G₀W₀, it took 0.2 eV off the gap in the median, and up to 0.6."]}, "run_times": {"this_calculation": ["PBE+D3 single point (2 atoms, 5×5×5 k-mesh, spin-polarised): 1 s on 4 vCPUs (AMD EPYC).", "PBE+D3 relaxation, 2 runs (2 atoms): 2 s (5×5×5 k-mesh, 4 steps) and 2 s (432 k-points, 3 steps) on 4 vCPUs (AMD EPYC).", "PBE+D3 single point with band energies, 3 runs (2 atoms, 5×5×5 k-mesh): from 1 s (bands at 47 k-points) to 1 s (bands at 6 k-points) on 4 vCPUs (AMD EPYC), summing to 3 s.", "s-dftd3, D3 dispersion energies at several volumes (2 atoms): 1 s on 4 vCPUs (AMD EPYC).", "Together these used 36 vCPU-seconds."]}}